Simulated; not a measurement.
{"formula": "Y3GeS2", "space_group": "Immm", "property": "orbital make-up of the electronic states", "method": {"name": "r²SCAN, with Löwdin's projections of the states", "program": "our DFT code", "known_error": "In our tests on 61 crystals, our DFT code and VASP agreed within 0.05 eV on a centre and 1 point on a share nine times in ten, but another choice of orbitals often changes a share by 10 to 60% of itself, and typically moves a centre by 0.1 eV, or by 0.3 for an early metal's d and 0.7 for a metal's p."}, "notes": ["Our DFT code projects the states on free atoms' orbitals, made orthogonal by Löwdin's method, and our own script averages over energy, so counts and shares are approximate.", "A shell's centre is the mean energy of the middle 80% of its filled states, over all its element's atoms, and its marks are the means around their 10% and 90% points. Its count includes its share of the bonds, so a formally empty shell has one too.", "Energies are from the Fermi level, and states are counted down to −17 eV. A shell may have gaps between its marks, so its centre is a mean and needn't be a level. Weight in a distant band can pull a mark far out, and the centre too.", "Densities of states are of both spins, and are converged to about 5%, except beside narrow peaks and in dips. Those at the Fermi level are averaged over about 0.1 eV, so beside a steep edge they take in its tail.", "The rest of the states lies in shells that aren't named, such as most elements' outer s, or in no orbital, as between the atoms. Most metals' empty p shells aren't projected on, so their neighbours' counts and shares take in part of that weight.", "The d shell of Y is wide enough to take in part of the neighbours' states, so its weight in the filled states and at the Fermi level can be too high."], "values": {"filled_shells": {"Y 4d": {"electrons_per_atom": 2.0, "centre_eV": null, "lower_mark_eV": null, "upper_mark_eV": -0.7}, "Ge 4s": {"electrons_per_atom": 1.3, "centre_eV": -8.59, "lower_mark_eV": -8.9, "upper_mark_eV": -7.3}, "Ge 4p": {"electrons_per_atom": 3.3, "centre_eV": -2.07, "lower_mark_eV": -3.5, "upper_mark_eV": -1.2}, "S 3p": {"electrons_per_atom": 4.7, "centre_eV": -5.1, "lower_mark_eV": -5.9, "upper_mark_eV": -4.2}}, "states_at_the_fermi_level_per_eV_per_atom": 0.26, "mean_states_per_eV_per_atom_in_ranges_from_the_fermi_level": {"−1.5 to 0 eV": 0.2, "−0.3 to 0 eV": 0.22, "0 to 0.3 eV": 0.29, "0 to 1.5 eV": 0.44}, "shares_at_the_fermi_level_percent": {"Y 4d": 79, "Ge 4p": 9, "S 3p": 7, "the rest": 6}, "states_at_the_fermi_level_per_eV_per_atom_of_its_element": {"Y 4d": 0.4, "Ge 4s": 0.003, "Ge 4p": 0.14, "S 3p": 0.053}}, "structure": {"cell": {"a": 4.019, "b": 5.655, "c": 12.005}, "sites": [["Y", "2a", 0, 0, 0], ["Y", "4i", 0, 0, 0.3346], ["Ge", "2d", 0.5, 0, 0.5], ["S", "4j", 0.5, 0, 0.167]], "relaxed_in": "r²SCAN", "starting_structure": "a calculated one from the Alexandria database"}, "ground_state": {"method": "r²SCAN", "program": "our DFT code", "energy_above_hull_meV_per_atom": 0, "magnetic_order": "none"}, "notes_on_the_results": {"notes": ["Part of Y 4d lies far down, among the s bands, which pull its lower mark down to −9.8 eV, and can pull its centre too, which comes out at −3.61 eV, so neither is given as a value.", "Within 1.5 eV of the Fermi level the density of states, per eV and atom and averaged over about 0.1 eV, is highest (0.67) at the upper end of that range. Within 1.5 eV of the Fermi level it is lowest (0.14) at −0.95 eV."]}, "run_times": {"this_property": ["Our DFT code, r²SCAN single point with density of states (6 atoms, 9×9×9 k-mesh, 17×17×17 k-mesh for the density of states): 23 s on 16 vCPUs (AMD EPYC)."]}}